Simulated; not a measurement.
{"material": "amorphous In₄₇Zn₂₇Zr₁₆Ga₁₀ oxide", "nominal_atomic_percent": {"Ga": 4.09, "In": 19.22, "O": 59.1, "Zn": 11.04, "Zr": 6.54}, "how_its_cells_were_made": "The learned potential PET-MAD-S 1.6 cooled 6 melts of about 100 atoms (starting temperature 3100 to 3600 K) at 69 to 240 K/ps, with its pressure corrected to DFT's, to 45% of their starting temperature, and then to 300 K in a few ps. VASP, in r²SCAN+rVV10 without spin, then relaxed each glass's atoms and volume at 0 K. Springs kept the hot anions from pairing. So fast a quench leaves more disorder than a real glass has, and the composition may really crystallise or unmix.", "cell": "Number 4 of 6. One cell's values scatter about the glass's.", "atoms_in_the_cell": {"Ga": 5, "In": 19, "O": 59, "Zn": 11, "Zr": 6}, "structure": {"method": "A learned potential's quench, last relaxed in r²SCAN+rVV10 by our DFT code.", "cubic_cell_side_angstrom": 10.771, "positions_angstrom": {"Ga": [[7.11, 3.24, 7.94], [1.79, 8.51, 8.7], [10.72, 1.16, 4.59], [9.97, 7.37, 10.09], [1.45, 0.25, 1.79]], "In": [[10.06, 6.53, 7.11], [9.13, 9.5, 2.01], [1.44, 5.23, 9.51], [4.58, 8.79, 6.33], [9.6, 9.86, 8.47], [10.16, 6.24, 2.58], [8.89, 3.77, 5.16], [2.58, 0.6, 6.38], [6.85, 8.34, 9.32], [4.12, 10.18, 0.45], [3.94, 5.85, 4.25], [3.4, 3.72, 7.26], [10.71, 3.13, 1.99], [2.11, 7.75, 1.43], [7.39, 0.79, 0.03], [10.7, 2.61, 7.47], [5.18, 4.72, 9.93], [5.55, 3.26, 4.72], [5.1, 2.73, 1.58]], "O": [[10.01, 5.58, 9.55], [1.65, 3.49, 8.43], [1.33, 6.0, 0.65], [2.8, 4.9, 5.71], [7.16, 1.36, 8.35], [4.37, 1.08, 2.69], [9.56, 2.5, 3.58], [5.19, 3.11, 8.31], [6.65, 4.0, 0.44], [8.17, 9.84, 10.03], [5.06, 9.09, 1.9], [2.5, 0.66, 0.32], [5.38, 1.31, 10.73], [10.46, 4.57, 6.29], [1.01, 10.5, 5.3], [9.3, 4.7, 1.33], [9.55, 10.61, 3.84], [10.52, 0.07, 1.13], [8.14, 6.42, 6.2], [9.5, 7.65, 1.04], [8.54, 9.8, 6.68], [9.35, 1.67, 6.01], [2.94, 8.38, 10.27], [0.97, 4.63, 3.08], [8.96, 3.34, 8.43], [7.01, 4.96, 8.73], [3.57, 5.47, 8.83], [2.74, 9.36, 7.39], [1.18, 2.29, 5.7], [2.28, 9.55, 2.49], [5.98, 8.52, 4.68], [5.72, 5.38, 5.34], [3.59, 6.47, 2.25], [3.63, 3.7, 0.36], [5.29, 9.8, 9.52], [3.68, 10.18, 4.87], [0.11, 7.99, 5.8], [8.81, 7.74, 8.62], [3.18, 1.36, 8.26], [3.25, 7.59, 5.15], [6.73, 2.96, 3.01], [7.39, 10.73, 1.95], [5.72, 6.89, 10.45], [7.13, 3.01, 6.09], [3.99, 3.83, 3.22], [3.95, 2.25, 5.64], [1.14, 6.84, 8.18], [0.27, 8.89, 9.66], [1.3, 1.61, 3.04], [6.66, 0.67, 4.54], [0.71, 2.98, 0.11], [6.36, 6.16, 2.76], [5.59, 10.63, 6.93], [10.73, 0.81, 8.57], [0.83, 7.57, 3.15], [5.54, 7.58, 7.76], [8.82, 2.26, 0.2], [8.66, 5.31, 3.82], [8.7, 8.05, 3.58]], "Zn": [[10.5, 1.3, 10.39], [2.59, 4.77, 1.75], [9.48, 9.11, 5.09], [5.33, 7.19, 1.55], [7.48, 4.62, 2.25], [1.19, 4.24, 5.0], [6.5, 6.0, 7.13], [4.18, 7.3, 9.21], [3.01, 2.14, 3.81], [8.02, 1.32, 3.2], [2.42, 2.33, 10.06]], "Zr": [[5.26, 10.24, 3.57], [7.5, 0.66, 6.34], [8.59, 4.19, 10.23], [7.26, 6.92, 4.4], [1.68, 8.68, 4.63], [5.09, 0.87, 8.58]]}}, "density": {"method": "The volume that VASP's r²SCAN+rVV10 gave after the learned potential's quench.", "known_error": "It was 4% from the measured density (root mean square) in 45 oxide glasses and dense films.", "g_per_cm3": 6.3}, "thermal_conductivity": {"method": "Calculated by the harmonic theory of Allen and Feldman, in r²SCAN+rVV10 without spin, by our plane-wave PAW DFT code. That relaxed the cell's atoms again at its volume, to 0.003 eV/Å, and found its force constants by perturbation theory, at 500 eV and Γ. They were interpolated to 4×4×4 wavevectors, with the long-ranged forces of the Born charges. A mode's diffusivity sums its couplings to the others by the heat flux, and we gave that sum's delta function a Gaussian's standard deviation of 0.99 meV, which is four spacings of the lower half of the modes. The modes have Bose–Einstein statistics, and the structure is frozen at every temperature. Anharmonicity, the long free paths of sound waves, any electrons' heat and a film's interfaces are left out.", "known_error": "It usually reads low, and it failed its check on films. For about 55 bulk oxide glasses at room temperature, it gave a median 0.8 of the measured value, and 0.65 to 1.1 for eight in ten. About a quarter of those were measured as diffusivities, which we multiplied by our own heat capacities. For 19 oxide and nitride films the median was 0.8 too, but that range was 0.5 to 1.6, and it predicted the changes between one laboratory's films no better than assuming none. In–Zn and In–Ga–Zn oxides read 0.45 to 0.75, and no oxide of Hf or Zr could be checked. Other temperatures are nearly unchecked, and the cold values can be much lower still, as Si₃N₄'s was at 100 K.", "at_300_k_w_per_m_k": 0.86, "along_x_y_and_z_at_300_k_w_per_m_k": [0.875, 0.826, 0.878], "by_temperature_w_per_m_k": {"100 K": 0.479, "150 K": 0.633, "200 K": 0.738, "250 K": 0.81, "300 K": 0.86, "400 K": 0.92, "500 K": 0.952, "600 K": 0.971}}, "dielectric_response": {"method": "Perturbation theory in r²SCAN+rVV10 by our DFT code, on a shifted 2×2×2 mesh, with the ions' part from the harmonic modes at Γ. One soft mode can dominate that part in a cell.", "known_error": "These weren't themselves checked against measurements. In 356 oxide cells both constants were a median 2% above those of a method in VASP, whose static constant erred by about 25% against measured oxides. That one was 1.6 to 1.8 times too high for five of nine films with much La or Zr, and only 0.4 to 0.6 of the four highest measured constants, those of Nb₂O₅, SrTa₂O₆, LaLuO₃ and a bismuth borate.", "electronic_dielectric_constant": 4.39, "static_dielectric_constant": 16.7, "mean_born_charges_e": {"Ga": 2.93, "In": 3.33, "O": -2.23, "Zn": 2.17, "Zr": 4.96}}, "notes_on_the_results": {"remarks": ["2 of the 6 melts showed Bragg peaks at first, and ended amorphous only when cooled again, faster."]}, "run_times": ["r²SCAN+rVV10 relaxation, perturbation theory with a field and Allen–Feldman sums in our DFT code (100 atoms): 739 s on 16 vCPUs (AMD EPYC)."]}